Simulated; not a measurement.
{"formula": "Nb6CoSn2", "space_group": "P-62m", "property": "magnetic ground state among collinear orders", "method": {"name": "r²SCAN", "program": "dft", "known_error": "On metals of V to Ni other than oxides and halides in our tests, it told rightly whether a magnet has a net moment or is an antiferromagnet in 82 of 96, made strong magnets' net moments 14% too large on average, and gave moments to 13 of 22 that have no magnetic order. Its competing phases and elements may have used any of our builds. Put on one zero, their energies agreed within 0.13 meV per atom in nine of ten, but about one magnetic run in fifty ended in another state."}, "notes": ["The moments are spins alone, and a site's is that within a sphere whose radius is about 0.4 of its atom's shortest bond.", "A label such as Nb1 counts that element's sites, in the structure's order.", "The values with spin–orbit coupling rest on a further run, with no atom moved and the spins started along c. All the others leave it out.", "r²SCAN puts the magnetic metals Cr, Fe and Co too low in energy beside many of their compounds, so one that has been made can seem unstable, most of all where that element is among its competing phases.", "Plain r²SCAN's moments in the antiferromagnetic metals that we tested were about right where the measured ones are large, but 1 to 2 μB too high where those are about 2 μB or less. Plain r²SCAN also gives moments, small or large, to many metals that have no magnetic order."], "caution": "Some of these results are doubtful; see the notes after them.", "values": {"magnetic_order": "antiferromagnetic", "kind_of_order_is_decided_in_this_method": true, "net_moment_μB_per_formula_unit": 0.0, "site_moments_μB": {"Nb1": [0.03, -0.03], "Co": [0.59, -0.59]}, "with_spin_orbit": {"sizes_of_spin_moments_μB": {"Co": 0.59}}, "without_it_on_the_same_k_points": {"sizes_of_spin_moments_μB": {"Co": 0.59}}, "list_of_orders": [{"order": "the ground state's order (spins opposed in all of the Co–Co pairs at 3.45 Å and none at 7.41 Å)", "energy_meV_per_magnetic_atom": -6.9}, {"order": "spins opposed in all of the Co–Co pairs at 3.45 Å and 2/3 at 7.41 Å (0.5 μB on Co)", "energy_meV_per_magnetic_atom": -4.5}, {"order": "no moments", "energy_meV_per_magnetic_atom": 0}]}, "structure": {"cell": {"a": 7.413, "c": 3.449}, "sites": [["Nb", "3f", 0.3864, 0, 0], ["Nb", "3g", 0.759, 0, 0.5], ["Co", "1a", 0, 0, 0], ["Sn", "2d", "1/3", "2/3", 0.5]], "relaxed_in": "r²SCAN", "starting_structure": "a calculated one from the Alexandria database"}, "ground_state": {"method": "r²SCAN", "program": "dft", "energy_above_hull_meV_per_atom": 104}, "notes_on_the_results": {"notes": ["By their coarse meshes of k-points, the list's energies can be several meV off.", "Spins are opposed in all of the Co–Co pairs at 3.45 Å. The spins form alternating (001) layers, 3.4 Å apart. DFT often gives a metal weak moments that the real one lacks, so this one's may not be real.", "This is the lowest state found from six collinear starts. The list's distances and energies, per Co, are from rougher runs with fewer k-points, on the structure relaxed from parallel spins. With the two compared states relaxed and with the full k-points, this state lies 10.9 meV per Co below the state without moments."]}}